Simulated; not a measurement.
{"film": "amorphous In–Ga–Zn oxide (In:Ga:Zn = 4:2:3)", "defect": "one H in an oxygen vacancy", "method": "Plane-wave PAW DFT in VASP 6.6.1, with the potentials In_d, Ga_d_GW, Zn, O and H, at 450 eV, in a periodic amorphous cell of about 72 metal atoms, made self-consistent at the one k-point (¼, ¼, ¼). Each run begins with a rough one in PBEsol, which in a charged cell gives a BRMIX warning, as it starts from neutral atoms. Every run is a single point at a structure that r²SCAN relaxed in our DFT code, in a cell that a learned potential had quenched. A defect's structure is a minimum from a search about one site. It needn't be the lowest there, nor its charge the stable one. The cell has one defect for about 100 O, and a uniform background cancels any charge. Its O are matched to the perfect film's by the least movement, which also names any vacant site, and a distance from the defect is from the nearest of that site and its H. r²SCAN and LAK are meta-GGAs, and HSE06 is a screened hybrid. A hyperfine coupling, as ESR or ENDOR sees it, is between the cell's one unpaired electron and a nucleus, with the atoms at rest, scalar relativity and no spin–orbit coupling. It has an isotropic (Fermi contact) part and a dipolar one, and its principal values include both. The core's polarisation is included for O, and left out for the metals. The nuclear g-factors are 5.586 for ¹H, −0.758 for ¹⁷O, 1.231 for ¹¹⁵In, 1.344 for ⁶⁹Ga and 0.350 for ⁶⁷Zn, from PySCF's table. An atom's spin is that within its own sphere, so the atoms' spins add up to less than one, and H's small sphere holds only about 37% of a neutral H atom's. The spread is the share of the atoms over which the spin lies, by the participation ratio of their spins' sizes. The pattern's standard deviation is that in field of all the ESR lines together, resolved splittings included, from the couplings of all the cell's In, Ga and H, taken as those isotopes, over all directions, at a g of 2 and in a much greater field. It isn't one line's width, and where one nucleus gives most of it, ESR may see separate lines. In, Ga and Zn count as bonded to O within 2.65, 2.35 and 2.5 Å, and to H within 2.45, 2.2 and 2.25, and H to O within 1.3.", "film's_making": "The film is modelled by 6 cubic, periodic and stoichiometric cells of 168 atoms, with no surface and no hydrogen of their own. A learned potential cooled each from a melt, at 10 K/ps from 1,900 to 700 K, at no pressure. 2 more of this film's cells were dropped for beginning to crystallise. r²SCAN relaxed the cells to zero pressure, though a cube keeps a shear stress of about 1 GPa, and aged them: it put a vacancy (neutral, and +2) or a proton at each O, or a hydride beside each metal atom, relaxed, undid that and relaxed again, and kept any form that was over 0.04 eV lower with no O–O or metal–metal bond. A wider search can still find lower ones. A sputtered or ALD film isn't made so, and its structure may differ.", "known_errors": "Such a form is almost never the stable one, and many sites have none. Of about 2,100, 99% lay over the mean of the two neighbouring charges in HSE06, and a neutral H atom by 1.7 to 3.2 eV. In eight small radicals in r²SCAN, each element's largest principal values were on average within 3% of those of PySCF with all electrons. In another, whose spin lies in a p orbital of O, r²SCAN's isotropic part there was 50% too large, and HSE06's 4%. At a Zn with spin in its d shell, the core's term that is left out can exceed the isotropic coupling. In six defects' cells in r²SCAN, four k-points moved the largest isotropic coupling by at most 3%, though in three the gap closed, so a larger cell, which wasn't tried, might not hold the electron so. LAK's and HSE06's values are at r²SCAN's structure, and would differ at their own. No second code has repeated a film.", "lab_check": "Against the largest principal values at ten nuclei, of interstitial Zn in ZnSe, H in CaF₂, muonium in MgO and the radicals ZnH, GaO and InO, HSE06's median miss was 5%, with eight within 30%, which passes our bars of 15% and three quarters. r²SCAN's was 5%, and LAK's 6%. But the only Ga and In among them, in GaO and InO, were 46 and 68% too small in HSE06, 30 and 44% in r²SCAN, and 10 and 12% in LAK. We found no measured coupling of a vacancy, or in a film.", "series": "Hyperfine couplings: single H atoms in oxygen vacancies in amorphous In–Ga–Zn oxide (In:Ga:Zn = 4:2:3)", "cell": {"name": "cell 5, site 151", "atoms_with_no_defect": "In32 Ga16 Zn24 O96", "side_Å": 12.91, "film's_density_g/cm³": 6.04}, "charge": "0", "hydrogen_is": "H on metal", "metals_about_the_vacant_site_in_the_perfect_film": "In2Zn", "atoms_within_4_Å_of_the_defect_or_described_below,_by_their_numbers_in_this_cell,_xyz_in_Å": "the vacant site: 0.10 -0.28 -0.41; H 167: 0.00 0.00 0.00; Zn 48: 0.90 1.49 -0.10; In 30: -1.56 -0.74 -0.93; In 24: 1.09 -0.66 -2.33; O 160: 2.39 0.57 -1.04; O 135: -2.44 -0.14 0.93; O 109: -0.31 2.55 -1.07; O 90: -0.61 0.31 2.89; O 106: 1.60 1.92 1.61; O 83: 2.28 -2.52 -0.50; In 20: -1.87 1.72 1.86; O 144: 0.37 1.03 -3.28; O 153: -0.98 -2.89 1.13; O 104: -2.42 0.67 -2.35; Zn 57: 1.39 0.49 2.99; In 31: 3.45 -0.86 0.19; Ga 43: -1.11 2.12 -2.68; In 8: -1.81 -1.54 2.60; O 158: 0.30 -2.02 -3.75; O 85: -3.09 -2.28 -0.86; O 77: 3.00 -0.65 2.29; In 1: 2.20 -2.85 -4.86", "about_this_form": ["A wider search in r²SCAN has since found a lower form at this site and charge.", "In r²SCAN this form's highest filled level lies over the conduction edge or within 0.3 eV of it, so in a larger cell the band may take its electrons."], "electrons": "one more than O²⁻, OH⁻, H⁻ and H₂ need", "spin's_spread": {"r²SCAN": 0.053, "LAK": 0.052, "HSE06": 0.048}, "atom_with_the_most_spin_in_its_sphere": {"r²SCAN": "In 30", "LAK": "In 30", "HSE06": "In 30"}, "nuclei,_which_are_any_H_and_the_atoms_with_the_most_spin_or_contact_density": [{"nucleus": "¹H of atom 167", "neighbours_(and_how_many_O_each_metal_has)": "Zn at 1.75 Å (3 O), In at 1.96 Å (3 O); nearest O at 2.61 and 2.67 Å", "spin_in_s,_p_and_d": {"r²SCAN": "0.097 0.001 0.000", "LAK": "0.091 0.001 0.000", "HSE06": "0.096 0.001 0.000"}, "isotropic_coupling_MHz": {"r²SCAN": 383, "LAK": 355, "HSE06": 370}, "principal_values_MHz": {"r²SCAN": [380, 381, 388], "LAK": [352, 353, 360], "HSE06": [366, 367, 375]}}, {"nucleus": "¹¹⁵In of atom 30", "neighbours": "O at 2.15, 2.17 and 2.18 Å; H at 1.96 Å; nearest metal In at 2.99 Å", "from_the_defect_Å": 1.79, "in_the_perfect_film": "O at 2.02, 2.14, 2.17, 2.18 and 2.23 Å; nearest metal In at 3.10 Å", "moved_from_there_Å": 0.22, "spin_in_s,_p_and_d": {"r²SCAN": "0.074 0.050 0.011", "LAK": "0.082 0.059 0.008", "HSE06": "0.087 0.053 0.012"}, "isotropic_coupling_MHz": {"r²SCAN": 2390, "LAK": 2523, "HSE06": 2509}, "principal_values_MHz": {"r²SCAN": [2317, 2328, 2524], "LAK": [2439, 2454, 2677], "HSE06": [2430, 2442, 2656]}}, {"nucleus": "¹¹⁵In of atom 24", "neighbours": "O at 2.07, 2.08, 2.11 and 2.21 Å; nearest metal In at 2.99 Å", "from_the_defect_Å": 2.19, "in_the_perfect_film": "O at 2.08, 2.09, 2.10, 2.14 and 2.21 Å; nearest metal Zn at 2.98 Å", "moved_from_there_Å": 0.15, "spin_in_s,_p_and_d": {"r²SCAN": "0.042 0.034 0.007", "LAK": "0.044 0.040 0.006", "HSE06": "0.048 0.035 0.008"}, "isotropic_coupling_MHz": {"r²SCAN": 1288, "LAK": 1250, "HSE06": 1345}, "principal_values_MHz": {"r²SCAN": [1249, 1251, 1364], "LAK": [1205, 1207, 1338], "HSE06": [1302, 1305, 1428]}}, {"nucleus": "¹⁷O of atom 158", "neighbours_(and_how_many_O_each_metal_has)": "Zn at 1.89 Å (4 O), Zn at 2.00 Å (4 O), In at 2.11 Å (4 O), In at 2.35 Å (6 O)", "from_the_defect_Å": 3.77, "in_the_perfect_film": "Zn at 1.94 Å (4 O), Zn at 1.98 Å (4 O), In at 2.14 Å (5 O), In at 2.23 Å (5 O)", "moved_from_there_Å": 1.44, "spin_in_s,_p_and_d": {"r²SCAN": "0.007 0.058 0.000", "LAK": "0.007 0.064 0.000", "HSE06": "0.007 0.058 0.000"}, "isotropic_coupling_MHz": {"r²SCAN": -60.8, "LAK": -63.8, "HSE06": -61.8}, "principal_values_MHz": {"r²SCAN": [-49.5, -49.7, -83.4], "LAK": [-52.4, -52.6, -86.5], "HSE06": [-49.8, -50.1, -85.6]}}, {"nucleus": "⁶⁷Zn of atom 48", "neighbours": "O at 1.88, 1.90 and 1.98 Å; H at 1.75 Å; nearest metal Ga at 2.98 Å", "from_the_defect_Å": 1.75, "in_the_perfect_film": "O at 1.92, 1.92, 1.96 and 2.06 Å; nearest metal Ga at 2.97 Å", "moved_from_there_Å": 0.1, "spin_in_s,_p_and_d": {"r²SCAN": "0.005 0.025 0.021", "LAK": "0.006 0.024 0.019", "HSE06": "0.006 0.025 0.016"}, "isotropic_coupling_MHz": {"r²SCAN": 20.1, "LAK": 21.7, "HSE06": 24.2}, "principal_values_MHz": {"r²SCAN": [12.2, 14.5, 33.6], "LAK": [14.2, 16.4, 34.6], "HSE06": [17.0, 18.8, 37.0]}}, {"nucleus": "¹⁷O of atom 85", "neighbours_(and_how_many_O_each_metal_has)": "Ga at 1.90 Å (4 O), Ga at 1.92 Å (4 O), In at 2.17 Å (3 O)", "from_the_defect_Å": 3.79, "in_the_perfect_film": "Ga at 1.91 Å (4 O), Ga at 1.94 Å (4 O), In at 2.14 Å (5 O)", "moved_from_there_Å": 0.15, "spin_in_s,_p_and_d": {"r²SCAN": "0.004 0.038 0.000", "LAK": "0.004 0.041 0.000", "HSE06": "0.004 0.039 0.000"}, "isotropic_coupling_MHz": {"r²SCAN": -32.9, "LAK": -33.8, "HSE06": -32.2}, "principal_values_MHz": {"r²SCAN": [-25.2, -25.2, -48.4], "LAK": [-26.0, -26.2, -49.3], "HSE06": [-24.2, -24.3, -48.1]}}, {"nucleus": "¹¹⁵In of atom 1", "neighbours": "O at 2.08, 2.12, 2.24, 2.26, 2.27 and 2.35 Å; nearest metal In at 2.89 Å", "from_the_defect_Å": 5.55, "in_the_perfect_film": "O at 2.07, 2.08, 2.09, 2.22 and 2.30 Å; nearest metal In at 2.92 Å", "moved_from_there_Å": 0.4, "spin_in_s,_p_and_d": {"r²SCAN": "0.002 0.002 0.001", "LAK": "0.002 0.002 0.001", "HSE06": "0.002 0.001 0.001"}, "isotropic_coupling_MHz": {"r²SCAN": 68.4, "LAK": 50.7, "HSE06": 51.3}, "principal_values_MHz": {"r²SCAN": [65.8, 66.3, 73.1], "LAK": [47.9, 48.3, 55.8], "HSE06": [48.8, 49.2, 55.8]}}], "ESR_pattern's_standard_deviation_mT": {"whole": {"r²SCAN": 279.0, "LAK": 289.4, "HSE06": 292.5}, "without_the_nucleus_that_adds_most": {"r²SCAN": 132.7, "LAK": 128.7, "HSE06": 138.4}}, "run_times": ["r²SCAN single point with spin, and hyperfine couplings, in VASP (168 atoms): 2,570 s on 16 vCPUs (AMD EPYC).", "LAK single point with spin, and hyperfine couplings, in VASP (168 atoms): 2,286 s on 16 vCPUs (AMD EPYC).", "HSE06 single point with spin, and hyperfine couplings, in VASP (168 atoms): 4,289 s on 32 vCPUs (Intel Xeon)."]}